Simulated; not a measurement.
{"defect": "N in place of O", "place": "2.4 Å into the amorphous In₃GaZn₂O₈ from interface 1, amorphous In₃GaZn₂O₈ under amorphous Al₂O₃", "stack": "amorphous Al₂O₃ on amorphous In₃GaZn₂O₈", "series": ["N on the O site in a stack of amorphous Al₂O₃ on amorphous In₃GaZn₂O₈, by its depth at interface 1, amorphous In₃GaZn₂O₈ under amorphous Al₂O₃"], "model": "The clean cell has 270 atoms and is 11.0 × 11.0 Å in the plane. It repeats 15 Å of amorphous In₃GaZn₂O₈ and 12 Å of amorphous Al₂O₃, with no vacuum. The periodic stack has 15 Å of amorphous In₃GaZn₂O₈ and 12 Å of amorphous Al₂O₃, with two abrupt interfaces and no hydrogen. Both glasses were melted and quenched together, with walls to keep their cations from mixing, on the learned potential NEP89, and then annealed on the learned potential PET-MAD, while a restraint kept the layers from polarising along the normal. This one was chosen from 8 that r²SCAN relaxed, by their energies, gaps, built-in fields and odd coordinations. It was quenched as InGaZnO₄, and In then replaced half of the Ga, evenly in depth and on the sites with more neighbours. r²SCAN aged it by keeping whichever of 882 local disturbances lowered it, and relaxed its atoms and its period at a fixed area. The glass rearranged on that replacement, with atoms moving by up to 2.1 Å, so a site may have other neighbours than in the InGaZnO₄ stack. It is one model of many possible local structures.", "method": "Plane-wave PAW DFT in our DFT code, with waves that fade out about a cutoff of 510 eV and end at 561, the one k-point (¼, ¼, ¼) and 0.01 eV of Gaussian smearing. The meta-GGA r²SCAN and the screened hybrid HSE06 each relaxed all the atoms, at a fixed lattice. The learned potential PET-MAD, which knows no charge, relaxed 48 starts near this site and proposed 15 forms. Rough neutral single points, and then the relaxed states' orbitals, suggested which charges could be stable with the Fermi level between about -0.1 and 2.5 eV on HSE06's scale below. No charge past ±4 was tried, nor past ±2 in a cell that differs from the clean one only by an O atom or an added H. This case is an exception, as its search went on to +5. r²SCAN relaxed the likeliest forms, and some that were built by rule, with the charge +5, +4, +3, +2, +1, 0 or −1. In each charge that it held, it also relaxed any new form among the lowest two that another learned potential found from those forms and 32 or more distortions. That search had two rounds, whose starts and forms are counted together, repeats included. The second had more and other distortions, and handed up to twice as many forms to r²SCAN. In the end, in the model of the images, one Gaussian and its dipole were replaced, unless that gave a lower energy, by three Gaussian charges of either sign, at the defect's centre and 4 Å above and below it, which add up to its own and are fitted to the far atoms' potential. The forms were then ranked again. HSE06 relaxed the lowest of them and further starts, with the charge +5, +4, +3, +2, +1, 0 or −1. Each charge's lowest state was then solved again, in every functional, with a free spin and a search for lower electronic states. A charge counts only if it stays at the defect. Its periodic images are removed by this study's own solution of Komsa and Pasquarello's model, with a Gaussian charge and a fitted dipole between layers of calculated permittivity, lined up at the far atoms. As a check, HSE06 relaxed each state again in a cell of twice the area, without that search. A layer's band edges are calculated apart, in the same functional on a k-mesh, and lined up by the potential at its inner atoms. They are the bulk material's, and lack a thin layer's confinement, though a monolayer's are those of the lone sheet. A crystal's have r²SCAN's shift from spin–orbit coupling, which nothing else has, and a glass's lie in the tails of its bands. No energy has vibrations or temperature.", "known_errors": "Against 10 measured levels of dangling bonds at Si and SiC under SiO₂, HSE06 was 0.58 eV off on average (28% of the gap). That failed our check, as it did no better between like cases than predicting no change. On Si its +1/0 levels were on average 0.31 eV too low (28%), and its 0/−1 levels 0.13 eV too high (12%). On SiC those of a C adatom over a second-layer C, which may not be the measured centre, were 2.01 eV too high (62%). Against 46 measured levels of main-group defects in bulk crystals, placed in the middle of such stacks' channels, HSE06 gave a value for 43, and was 0.13 eV off on average (7% of the gap). That missed our marks, but beat predicting no change between like cases. Against 24 measured levels of transition metals placed likewise, HSE06 was 0.18 eV off on average (13% of the gap). That passed our check. Against 9 measured levels in insulators, which are less surely assigned, HSE06 gave a value for 7, and was 0.54 eV off on average (8% of the insulator's calculated gap), mostly too low. That missed our marks, but beat predicting no change between like cases. Against 36 measured valence offsets at insulators, HSE06 was 0.73 eV off on average (36% of their size), mostly too low. That missed our marks, but beat predicting no change between like cases. HSE06's isotropic hyperfine couplings were a median of 22% from 9 measured ones. That missed our marks, but beat predicting no change between like cases. A 4×4 k-mesh moved r²SCAN's formation energies of seven defects by up to 0.03 eV (about 1%) in a stack on Si that is 12 Å wide, and a Si vacancy's by 0.18 eV (about 5%) in one of 11 Å. The search for forms had one round unless the method says two, and it can miss a lower one, above all in a glass. After one round, a harder search put some charge over 0.1 eV lower in r²SCAN in 18 of 70 random defects, by 0.55 eV on average (19% of those formation energies) and up to 1.3. After two, a third round did so in 8 of 50 others, by 0.47 eV on average (23% of those formation energies) and up to 1.0. A state with fewer than two unpaired electrons had our DFT code's light search for lower electronic states, and its standard one lowered none of 180 such states. In 139 defects, VASP's r²SCAN levels on the same structures differed by 0.02 eV on average (0.8% of the first layer's HSE06 gap).", "notes": ["In HSE06 these atoms have left their sites in the clean stack, by up to 3.7 Å: in charge +5, N271, Zn53, O83 and O204; in charge +4, N271, Zn53 and O204; in charge +3, O204; in charge +2, Zn53; in charge +1, O83. The energies and levels of such a charge include that rearrangement.", "In charge +4 the atoms ended in different forms in HSE06 and r²SCAN, so part of their difference is one of structure.", "A cell of twice the area moves HSE06's energy of charge +4 by +0.27 eV and +3 by +0.25 eV, so the values aren't converged to better than that.", "In HSE06's charge +5 the atoms that have moved or rebonded reach nearly or right across the cell, so that form may need its own periodic images. ", "A level within about 1 eV of an edge of amorphous In₃GaZn₂O₈ may be that of a carrier which the glass traps by itself, beside the defect.", "In charge +5 it lies 1.1 Å into the amorphous In₃GaZn₂O₈ from interface 1, amorphous In₃GaZn₂O₈ under amorphous Al₂O₃.", "In charge +4 it lies 0.7 Å into the amorphous In₃GaZn₂O₈ from interface 1, amorphous In₃GaZn₂O₈ under amorphous Al₂O₃.", "In HSE06 the valence band of amorphous Al₂O₃ reaches into the gap of amorphous In₃GaZn₂O₈, to 0.16 eV, so a level or a Fermi level under that lies in that band."], "conventions": "Edges, levels and orbitals count from each functional's own valence edge of amorphous In₃GaZn₂O₈, where that layer comes nearest to the defect. A formation energy has the Fermi level there, and exchanges atoms with N₂ molecules and O₂ molecules. Atoms keep their numbers in the clean stack. The near atoms' places count from the defect's centre, with z across the layers. Each is at its periodic image nearest that, so a bond may cross the cell's edge. An IAO charge is an atom's charge in our DFT code's intrinsic atomic orbitals. A distortion includes any shift of whole layers against each other, which so small a cell can exaggerate.", "the_site_in_the_clean_stack_in_HSE06": {"atoms": [{"atom": "O253", "bonds_angstrom": ["Ga 1.809", "Ga 1.856", "Zn 1.961"], "bond_angles_degrees": [99.9, 115.6, 124.1], "iao_charge": -0.9}]}, "band_edges_eV": {"HSE06": {"amorphous In₃GaZn₂O₈": {"valence": 0.0, "conduction": 2.26}, "amorphous Al₂O₃": {"valence": 0.16, "conduction": 5.59}}, "HISS": {"amorphous In₃GaZn₂O₈": {"valence": 0.0, "conduction": 3.19}, "amorphous Al₂O₃": {"valence": 0.07, "conduction": 6.58}}, "TASK": {"amorphous In₃GaZn₂O₈": {"valence": 0.0, "conduction": 2.07}, "amorphous Al₂O₃": {"valence": 0.04, "conduction": 6.16}}, "r²SCAN": {"amorphous In₃GaZn₂O₈": {"valence": 0.0, "conduction": 1.18}, "amorphous Al₂O₃": {"valence": 0.15, "conduction": 4.52}}}, "lowest held charges as the Fermi level rises through the gap of amorphous In₃GaZn₂O₈": {"HSE06": ["+5", "+2", "0", "−1"], "HISS": ["+5", "+2", "0", "−1"], "TASK": ["+5", "+3", "0", "−1"], "r²SCAN": ["+5", "+3", "+2", "0"]}, "charge_transition_levels": [{"charges": "+5/+4", "eV": {"HSE06": 1.67, "r²SCAN": 0.87}, "against amorphous In₃GaZn₂O₈": {"in the gap": ["HSE06", "HISS", "TASK", "r²SCAN"]}, "in_HSE06": {"both_charges_can_be_the_lowest": false, "mass_weighted_distortion_angstrom_root_u": 14.8, "note": "The two charges differ in their bonds, so the distortion and any relaxation energy include that rebonding, which may have a barrier.", "from the edges of amorphous In₃GaZn₂O₈, eV": {"over_valence": 1.67, "under_conduction": 0.59}, "from the edges of amorphous Al₂O₃, eV": {"over_valence": 1.51, "under_conduction": 3.92}}}, {"charges": "+5/+3", "eV": {"HSE06": 1.53, "HISS": 2.09, "TASK": 0.35, "r²SCAN": 0.59}, "against amorphous In₃GaZn₂O₈": {"in the gap": ["HSE06", "HISS", "TASK", "r²SCAN"]}}, {"charges": "+5/+2", "eV": {"HSE06": 1.48, "HISS": 1.92, "TASK": 0.53, "r²SCAN": 0.62}, "against amorphous In₃GaZn₂O₈": {"in the gap": ["HSE06", "HISS", "TASK", "r²SCAN"]}, "in_HSE06": {"both_charges_can_be_the_lowest": true, "mass_weighted_distortion_angstrom_root_u": 28.5, "note": "The two charges differ in their bonds, so the distortion and any relaxation energy include that rebonding, which may have a barrier.", "from the edges of amorphous In₃GaZn₂O₈, eV": {"over_valence": 1.48, "under_conduction": 0.79}, "from the edges of amorphous Al₂O₃, eV": {"over_valence": 1.32, "under_conduction": 4.12}}}, {"charges": "+4/+3", "eV": {"HSE06": 1.39, "r²SCAN": 0.3}, "against amorphous In₃GaZn₂O₈": {"in the gap": ["HSE06", "HISS", "r²SCAN"], "under the valence edge": ["TASK"]}, "in_HSE06": {"both_charges_can_be_the_lowest": false, "mass_weighted_distortion_angstrom_root_u": 13.7, "note": "The two charges differ in their bonds, so the distortion and any relaxation energy include that rebonding, which may have a barrier.", "from the edges of amorphous In₃GaZn₂O₈, eV": {"over_valence": 1.39, "under_conduction": 0.87}, "from the edges of amorphous Al₂O₃, eV": {"over_valence": 1.23, "under_conduction": 4.2}, "eV in a cell of twice the area": 1.37}}, {"charges": "+3/+2", "eV": {"HSE06": 1.36, "HISS": 1.57, "TASK": 0.89, "r²SCAN": 0.68}, "against amorphous In₃GaZn₂O₈": {"in the gap": ["HSE06", "HISS", "TASK", "r²SCAN"]}, "in_HSE06": {"both_charges_can_be_the_lowest": false, "mass_weighted_distortion_angstrom_root_u": 24.0, "note": "The two charges differ in their bonds, so the distortion and any relaxation energy include that rebonding, which may have a barrier.", "from the edges of amorphous In₃GaZn₂O₈, eV": {"over_valence": 1.36, "under_conduction": 0.9}, "from the edges of amorphous Al₂O₃, eV": {"over_valence": 1.21, "under_conduction": 4.23}}}, {"charges": "+2/+1", "eV": {"HISS": 2.58, "TASK": 1.47, "r²SCAN": 1.24}, "against amorphous In₃GaZn₂O₈": {"in the gap": ["HSE06", "HISS", "TASK"], "over the conduction edge": ["r²SCAN"]}, "in_HSE06": {"both_charges_can_be_the_lowest": false, "mass_weighted_distortion_angstrom_root_u": 27.9, "note": "The two charges differ in their bonds, so the distortion and any relaxation energy include that rebonding, which may have a barrier.", "from the edges of amorphous In₃GaZn₂O₈, eV": {"under_conduction": 0.26}, "from the edges of amorphous Al₂O₃, eV": {"over_valence": 1.84, "under_conduction": 3.59}, "at the fixed atoms of charge +1": {"vertical_level_eV": 0.32, "relaxation_energy_eV": 1.68}, "eV in a cell of twice the area": 2.12}}, {"charges": "+2/0", "eV": {"HSE06": 1.69, "HISS": 2.08, "TASK": 0.81, "r²SCAN": 0.74}, "against amorphous In₃GaZn₂O₈": {"in the gap": ["HSE06", "HISS", "TASK", "r²SCAN"]}, "in_HSE06": {"both_charges_can_be_the_lowest": true, "mass_weighted_distortion_angstrom_root_u": 26.4, "note": "The two charges differ in their bonds, so the distortion and any relaxation energy include that rebonding, which may have a barrier.", "from the edges of amorphous In₃GaZn₂O₈, eV": {"over_valence": 1.69}, "from the edges of amorphous Al₂O₃, eV": {"over_valence": 1.54, "under_conduction": 3.9}, "eV in a cell of twice the area": 1.71}}, {"charges": "+1/0", "eV": {"HSE06": 1.38, "HISS": 1.57, "TASK": 0.14, "r²SCAN": 0.25}, "against amorphous In₃GaZn₂O₈": {"in the gap": ["HSE06", "HISS", "TASK", "r²SCAN"]}, "in_HSE06": {"both_charges_can_be_the_lowest": false, "mass_weighted_distortion_angstrom_root_u": 16.4, "note": "The two charges differ in their bonds, so the distortion and any relaxation energy include that rebonding, which may have a barrier.", "from the edges of amorphous In₃GaZn₂O₈, eV": {"over_valence": 1.38, "under_conduction": 0.88}, "from the edges of amorphous Al₂O₃, eV": {"over_valence": 1.23, "under_conduction": 4.21}, "at the fixed atoms of charge 0": {"vertical_level_eV": -0.12, "relaxation_energy_eV": 1.5}, "eV in a cell of twice the area": 1.29}}, {"charges": "0/−1", "eV": {"HSE06": 2.14, "HISS": 2.93, "TASK": 1.07, "r²SCAN": 1.23}, "against amorphous In₃GaZn₂O₈": {"in the gap": ["HSE06", "HISS", "TASK"], "over the conduction edge": ["r²SCAN"]}, "in_HSE06": {"both_charges_can_be_the_lowest": true, "mass_weighted_distortion_angstrom_root_u": 7.9, "note": "The two charges differ in their bonds, so the distortion and any relaxation energy include that rebonding, which may have a barrier.", "from the edges of amorphous In₃GaZn₂O₈, eV": {"over_valence": 2.14, "under_conduction": 0.12}, "from the edges of amorphous Al₂O₃, eV": {"over_valence": 1.98, "under_conduction": 3.45}, "at the fixed atoms of charge 0": {"vertical_level_eV": 3.33, "relaxation_energy_eV": 1.19}, "at the fixed atoms of charge −1": {"vertical_level_eV": 0.62, "relaxation_energy_eV": 1.52}, "eV in a cell of twice the area": 2.15}}], "U = E(q+1) + E(q−1) − 2E(q), in eV, by q": {"+3": {"HSE06": -0.03, "r²SCAN": 0.38}, "+2": {"HSE06": 0.64, "HISS": 1.01, "TASK": 0.58, "r²SCAN": 0.55}, "+1": {"HSE06": -0.62, "HISS": -1.01, "TASK": -1.33, "r²SCAN": -0.99}, "0": {"HSE06": 0.76, "HISS": 1.36, "TASK": 0.93, "r²SCAN": 0.98}}, "charge_states": [{"charge": "+5", "formation_energy_eV": {"HSE06": -3.22, "HISS": -5.28, "r²SCAN": 1.17}, "in_HSE06": {"net_spin_moment_mu_B": 0, "atoms": [{"atom": "N271", "bonds_angstrom": {"O204": 1.177, "O83": 1.338}, "bond_angles_degrees": [111.2], "iao_charge": 0.37}, {"atom": "Ga8", "bonds_angstrom": {"O117": 1.774, "O130": 1.833, "O218": 1.835, "O83": 1.889}, "bond_angles_degrees": [97.3, 106.4, 107.5, 108.2, 108.8, 127.1], "iao_charge": 1.13}, {"atom": "O204", "bonds_angstrom": {"N271": 1.177}, "iao_charge": -0.17, "iao_charge_in_the_clean_stack": -0.86}, {"atom": "In10", "bonds_angstrom": {"O81": 2.078, "O74": 2.127, "O104": 2.17, "O263": 2.197, "O129": 2.297}, "iao_charge": 1.16, "iao_charge_in_the_clean_stack": 1.1}, {"atom": "O132", "bonds_angstrom": {"In24": 2.139, "In38": 2.22, "In6": 2.258}, "bond_angles_degrees": [89.2, 117.5, 126.3], "iao_charge": -0.9}, {"atom": "In30", "bonds_angstrom": {"O242": 2.12, "O78": 2.15, "O127": 2.151, "O140": 2.163, "O206": 2.197}, "iao_charge": 1.15, "iao_charge_in_the_clean_stack": 1.2}, {"atom": "O218", "bonds_angstrom": {"Ga8": 1.835, "Zn53": 1.982, "In39": 2.105}, "bond_angles_degrees": [104.5, 109.0, 122.4], "iao_charge": -0.93, "iao_charge_in_the_clean_stack": -0.99}, {"atom": "In31", "bonds_angstrom": {"O112": 2.06, "O70": 2.072, "O206": 2.099, "O130": 2.13}, "bond_angles_degrees": [85.9, 92.4, 102.9, 116.0, 122.8, 135.0], "iao_charge": 1.27, "iao_charge_in_the_clean_stack": 1.25}], "new_bonds_angstrom": {"In6–O132": 2.26, "Ga7–O117": 1.95, "Ga8–O130": 1.83, "Ga8–O218": 1.84, "Ga11–O264": 2.14, "In14–O225": 2.42, "Ga18–O129": 1.93, "In23–O238": 2.26, "In30–O127": 2.15, "Zn44–O104": 2.1, "Zn53–O242": 2.03, "O82–Al149": 1.75, "O83–N271": 1.34, "O115–Al182": 2.02, "O134–Al171": 2.01, "Al172–O221": 1.9, "O204–N271": 1.18}, "broken_bonds_angstrom": {"Ga8–O204": 3.79, "In10–O132": 2.99, "In30–O218": 3.38, "In31–O117": 3.74, "In40–O130": 3.32, "Zn41–O81": 2.77, "Zn44–O264": 2.66, "O61–Al184": 3.34, "O82–Al171": 2.83, "O82–Al176": 3.34, "O83–Al168": 3.61, "Al149–O204": 5.44, "Al172–O204": 3.99}, "largest_move_of_a_host_atom_angstrom": {"within 5 Å": 3.68, "beyond": 0.98}, "localised_orbitals": [{"eV": 2.76, "spin": "both", "filling": 0.0, "share_on_the_near_atoms": 0.93, "largest_shares": {"N271": 0.46, "O83": 0.11}}], "included_correction_for_periodic_images_eV": 2.27, "near_atoms_angstrom": {"O83": [-0.24, -0.9, 0.75], "N271": [0.76, -0.21, 1.29], "Ga8": [-1.9, -0.02, 0.53], "O129": [0.94, 0.15, -2.0], "Ga18": [0.85, 1.79, -1.0], "O204": [1.58, -0.92, 1.74], "O218": [-2.25, 0.11, -1.26], "O246": [0.64, 2.65, 0.6], "Zn53": [-0.92, -0.38, -2.64], "O130": [-2.3, 1.71, 0.98], "O78": [-0.61, 2.68, -1.81], "In12": [0.4, -3.07, 1.23], "O74": [1.61, -2.96, -0.47], "O81": [-2.23, -2.69], "In10": [1.75, -1.97, -2.34], "O117": [-3.13, 1.24], "O193": [3.62, -0.22, 0.37], "O85": [2.56, 2.22, -1.61], "In31": [-3.66, 2.12, -0.61], "In39": [-3.94, -1.06, -1.72], "O242": [-2.07, 0.35, -4.14], "In30": [-1.58, 2.36, -3.7], "O140": [0.23, 1.54, -4.55], "O104": [3.88, -2.24, -2.01], "O206": [-3.46, 2.7, -2.61], "O70": [-5.03, 0.73, -1.3], "O263": [2.29, -2.08, -4.47], "In6": [2.86, 4.14, -2.45], "O112": [-4.8, 3.35, 0.58], "O132": [2.53, -4.75, -3.16], "In38": [4.55, -4.21, -2.41], "O127": [-1.82, 3.36, -5.59], "In24": [2.02, -4.15, -5.15]}}, "higher_forms_without_the_electronic_search": {"r²SCAN": [{"eV_higher": 0.25, "net_spin_moment_mu_B": 0, "new_bonds_angstrom": {"In6–O132": 2.33, "Ga7–O117": 1.96, "Ga8–O130": 1.84, "Ga8–O218": 1.84, "Ga11–O264": 2.19, "In23–O238": 2.26, "Zn44–O104": 2.13, "Zn53–O242": 2.02, "O82–Al149": 1.75, "O83–N271": 1.38, "O115–Al182": 2.02, "O134–Al171": 2.01, "Al172–O221": 1.91, "O204–N271": 1.17}, "broken_bonds_angstrom": {"Ga8–O204": 3.66, "In10–O132": 2.89, "In30–O218": 3.36, "In31–O117": 3.73, "In40–O130": 3.36, "Zn41–O81": 2.72, "Zn44–O264": 2.55, "O61–Al184": 3.4, "O82–Al171": 2.82, "O82–Al176": 3.31, "O83–Al168": 3.66, "Al149–O204": 5.12, "Al172–O204": 3.82}}, {"eV_higher": 1.12, "net_spin_moment_mu_B": 0, "new_bonds_angstrom": {"Ga7–O117": 2.02, "Ga8–O130": 1.9, "Ga8–O218": 1.89, "Ga11–O264": 2.21, "Ga18–N271": 1.98, "In23–O238": 2.24, "In30–O127": 2.16, "In39–O117": 2.44, "Zn44–O104": 2.17, "Zn53–O242": 1.98, "O82–Al149": 1.76, "O115–Al182": 1.98, "O134–Al171": 1.99, "Al146–O213": 2.25, "Al172–O221": 1.85, "O204–N271": 1.19, "O246–N271": 1.3}, "broken_bonds_angstrom": {"Ga8–O204": 3.23, "Ga18–O246": 2.67, "In30–O218": 3.59, "In31–O117": 3.46, "In40–O130": 3.51, "Zn41–O81": 2.56, "Zn44–O264": 2.53, "O82–Al171": 2.81, "O82–Al176": 3.23, "O124–Al155": 2.47, "Al149–O204": 4.11, "Al168–O250": 2.47, "Al172–O204": 3.62}}, {"eV_higher": 1.21, "net_spin_moment_mu_B": 0, "new_bonds_angstrom": {"In6–O132": 2.31, "Ga7–O117": 2.04, "Ga8–O130": 1.88, "Ga8–O218": 1.9, "In23–O238": 2.25, "In30–O127": 2.16, "In39–O117": 2.39, "Zn44–O104": 2.15, "Zn53–O242": 1.99, "O82–Al149": 1.76, "O115–Al182": 2.0, "O134–Al171": 1.99, "Al172–O221": 1.84, "O204–N271": 1.17, "O246–N271": 1.42}, "broken_bonds_angstrom": {"Ga8–O204": 3.36, "In10–O132": 2.89, "In30–O218": 3.59, "In31–O117": 3.46, "In40–O130": 3.66, "In40–O246": 3.17, "Zn41–O81": 2.71, "Zn44–O264": 2.57, "O82–Al171": 2.82, "O82–Al176": 3.2, "O124–Al155": 2.44, "Al149–O204": 4.41, "Al168–O250": 2.45, "Al172–O204": 3.46}}]}}, {"charge": "+4", "formation_energy_eV": {"HSE06": -1.55, "HISS": -3.1, "r²SCAN": 2.04}, "in_HSE06": {"net_spin_moment_mu_B": 1, "atoms": [{"atom": "N271", "bonds_angstrom": {"O204": 1.294, "O83": 1.337, "Ga8": 1.926}, "bond_angles_degrees": [106.7, 112.9, 114.0], "iao_charge": 0.13}, {"atom": "O204", "bonds_angstrom": {"N271": 1.294, "In12": 2.248}, "bond_angles_degrees": [98.1], "iao_charge": -0.4, "iao_charge_in_the_clean_stack": -0.86}, {"atom": "Ga8", "bonds_angstrom": {"O117": 1.818, "O218": 1.82, "O130": 1.83, "N271": 1.926}, "bond_angles_degrees": [100.2, 101.9, 106.9, 108.0, 110.5, 128.6], "iao_charge": 1.05}, {"atom": "O83", "bonds_angstrom": {"N271": 1.337, "Al168": 1.93, "In12": 2.394}, "bond_angles_degrees": [88.7, 90.3, 127.0], "iao_charge": -0.48, "iao_charge_in_the_clean_stack": -0.83}, {"atom": "In30", "bonds_angstrom": {"O242": 2.111, "O78": 2.129, "O127": 2.17, "O140": 2.172, "O206": 2.22}, "iao_charge": 1.16, "iao_charge_in_the_clean_stack": 1.2}, {"atom": "O218", "bonds_angstrom": {"Ga8": 1.82, "Zn53": 1.953, "In39": 2.111}, "bond_angles_degrees": [103.1, 106.4, 131.6], "iao_charge": -0.93, "iao_charge_in_the_clean_stack": -0.99}, {"atom": "In31", "bonds_angstrom": {"O112": 2.029, "O70": 2.066, "O130": 2.087, "O206": 2.092}, "bond_angles_degrees": [87.0, 93.8, 107.2, 119.0, 120.3, 129.7], "iao_charge": 1.26, "iao_charge_in_the_clean_stack": 1.25}, {"atom": "O117", "bonds_angstrom": {"Ga8": 1.818, "Ga7": 2.015, "In25": 2.208}, "bond_angles_degrees": [101.7, 106.4, 121.2], "iao_charge": -0.79, "iao_charge_in_the_clean_stack": -0.82}], "new_bonds_angstrom": {"Ga7–O117": 2.02, "Ga8–O130": 1.83, "Ga8–O218": 1.82, "Ga8–N271": 1.93, "In12–O204": 2.25, "Ga18–O129": 1.91, "In23–O238": 2.26, "In30–O127": 2.17, "Zn44–O104": 2.26, "Zn53–O242": 2.05, "O82–Al149": 1.77, "O83–N271": 1.34, "O115–Al182": 2.02, "O134–Al171": 2.02, "Al172–O221": 1.9, "O204–N271": 1.29}, "broken_bonds_angstrom": {"Ga8–O83": 2.64, "Ga8–O204": 2.72, "In30–O218": 3.36, "In31–O117": 3.64, "In40–O130": 3.26, "Zn41–O81": 2.72, "Zn44–O264": 2.42, "O82–Al171": 2.79, "O82–Al176": 3.29, "Al149–O204": 4.78, "Al172–O204": 4.13}, "largest_move_of_a_host_atom_angstrom": {"within 5 Å": 3.14}, "hirshfeld_spins": {"N271": 0.44, "O83": 0.14}, "hyperfine_couplings_MHz": [{"atom": "Ga8", "isotope": "Ga-69", "isotropic": 319.8, "principal_values": [298.9, 299.9, 360.5]}, {"atom": "O204", "isotope": "O-17", "isotropic": -35.0, "principal_values": [-141.4, 16.4, 20.2]}, {"atom": "In12", "isotope": "In-115", "isotropic": 102.7, "principal_values": [96.1, 97.0, 114.9]}, {"atom": "N271", "isotope": "N-14", "isotropic": 49.0, "principal_values": [18.4, 19.4, 109.2]}], "localised_orbitals": [{"eV": 0.01, "spin": "up", "filling": 1.0, "share_on_the_near_atoms": 0.95, "largest_shares": {"N271": 0.37, "O204": 0.26, "O83": 0.19}}, {"eV": 3.03, "spin": "down", "filling": 0.0, "share_on_the_near_atoms": 0.79, "largest_shares": {"N271": 0.32, "O204": 0.2, "O83": 0.1, "Ga8": 0.07}}], "included_correction_for_periodic_images_eV": 1.32, "near_atoms_angstrom": {"O204": [0.53, -0.76, 1.02], "N271": [-0.54, -0.44, 1.69], "Ga18": [0.85, 1.57, -0.92], "Ga8": [-2.03, 0.07, 0.58], "O129": [0.96, 0.03, -2.05], "O218": [-2.16, 0.04, -1.24], "O246": [0.58, 2.48, 0.66], "Zn53": [-0.89, -0.5, -2.62], "O83": [-0.97, -1.43, 2.48], "O78": [-0.54, 2.55, -1.8], "O130": [-2.45, 1.81, 0.96], "In12": [0.44, -2.98, 1.33], "O74": [1.69, -2.94, -0.36], "O193": [3.44, -0.23, 0.45], "O81": [-0.27, -2.35, -2.69], "O85": [2.56, 2.05, -1.51], "O117": [-3.41, -1.03, 1.01], "In39": [-3.91, -1.08, -1.58], "In31": [-3.81, 2.22], "Ga7": [-3.16, -3.03, 1.13], "In30": [-1.56, 2.3, -3.65], "Al168": [-0.17, -2.01, 4.14], "O242": [-2.04, 0.3, -4.12], "O140": [0.24, 1.51, -4.58], "In25": [-3.98, -0.53, 3.09], "O206": [-3.47, 2.68, -2.58], "O70": [-5.05, 0.71, -1.24], "O112": [-4.94, 3.45, 0.58], "O127": [-1.84, 3.31, -5.55]}}, "change of HSE06's formation energy in a cell of twice the area, eV": 0.27, "higher_forms_without_the_electronic_search": {"HSE06": [{"eV_higher": 0.14, "net_spin_moment_mu_B": 1, "new_bonds_angstrom": {"In6–O132": 2.28, "Ga7–O117": 1.96, "Ga8–O130": 1.85, "Ga8–O218": 1.86, "Ga11–O264": 2.16, "In12–O204": 2.42, "Ga18–O129": 2.04, "Ga18–N271": 2.16, "In23–O238": 2.27, "In30–O127": 2.21, "In31–O218": 2.46, "Zn44–O104": 2.13, "Zn53–O242": 2.06, "O82–Al149": 1.76, "O83–N271": 1.42, "O115–Al182": 2.02, "O134–Al171": 1.99, "Al172–O221": 1.92, "O204–N271": 1.26}, "broken_bonds_angstrom": {"Ga8–O204": 3.63, "In10–O132": 3.04, "In30–O218": 3.28, "In31–O117": 3.69, "In40–O130": 3.29, "Zn41–O81": 2.56, "Zn44–O264": 2.69, "O61–Al184": 3.39, "O82–Al171": 2.83, "O82–Al176": 3.34, "O83–Al168": 3.92, "Al149–O204": 5.24, "Al172–O204": 4.01}}, {"eV_higher": 0.23, "net_spin_moment_mu_B": 1, "new_bonds_angstrom": {"Ga7–O117": 2.01, "Ga8–O130": 1.88, "Ga8–O218": 1.89, "Ga18–O129": 1.94, "Ga18–N271": 2.25, "In23–O238": 2.21, "In30–O127": 2.16, "In31–O218": 2.49, "Zn53–O242": 2.03, "O82–Al149": 1.76, "O115–Al182": 1.97, "O134–Al171": 1.98, "Al146–O213": 2.28, "Al156–O210": 2.15, "Al172–O221": 1.86, "O204–N271": 1.13}, "broken_bonds_angstrom": {"Ga5–O96": 2.5, "Ga8–O204": 3.22, "In17–O238": 2.59, "In30–O218": 3.62, "In31–O117": 3.45, "In40–O130": 3.58, "Zn41–O81": 2.78, "Zn47–O240": 2.77, "O82–Al171": 2.74, "O82–Al176": 3.19, "O89–Al143": 2.61, "O124–Al155": 2.53, "Al149–O204": 4.32, "Al168–O250": 2.47, "Al172–O204": 3.43}}], "r²SCAN": [{"eV_higher": 0.1, "net_spin_moment_mu_B": 1, "new_bonds_angstrom": {"Ga7–O117": 2.03, "Ga8–O130": 1.83, "Ga8–O218": 1.82, "Ga8–N271": 1.93, "In12–O204": 2.3, "In30–O127": 2.19, "Zn53–O242": 2.04, "O82–Al149": 1.77, "O83–N271": 1.36, "O115–Al182": 2.02, "O134–Al171": 2.02, "Al172–O221": 1.91, "O204–N271": 1.3}, "broken_bonds_angstrom": {"Ga8–O83": 2.64, "Ga8–O204": 2.73, "In30–O218": 3.35, "In31–O117": 3.63, "In40–O130": 3.27, "Zn41–O81": 2.71, "O82–Al171": 2.78, "O82–Al176": 3.26, "Al149–O204": 4.75, "Al172–O204": 4.1}}, {"eV_higher": 0.17, "net_spin_moment_mu_B": 1, "new_bonds_angstrom": {"In6–O132": 2.33, "Ga7–O117": 1.97, "Ga8–O130": 1.85, "Ga8–O218": 1.87, "Ga11–O264": 2.19, "Ga18–N271": 2.15, "In30–O127": 2.23, "Zn44–O104": 2.15, "Zn53–O242": 2.05, "O82–Al149": 1.76, "O83–N271": 1.49, "O115–Al182": 2.02, "O134–Al171": 2.0, "Al172–O221": 1.93, "O204–N271": 1.25}, "broken_bonds_angstrom": {"Ga8–O204": 3.6, "In10–O132": 2.96, "In30–O218": 3.3, "In31–O117": 3.66, "In40–O130": 3.33, "Zn41–O81": 2.56, "Zn44–O264": 2.61, "O61–Al184": 3.43, "O82–Al171": 2.82, "O82–Al176": 3.3, "O83–Al168": 3.91, "Al149–O204": 5.16, "Al172–O204": 3.92}}, {"eV_higher": 0.7, "net_spin_moment_mu_B": 1, "new_bonds_angstrom": {"Ga7–O117": 2.07, "Ga8–O130": 1.91, "Ga8–O218": 1.84, "In12–N271": 2.47, "In23–O238": 2.25, "Zn53–O242": 2.04, "Zn59–O138": 2.23, "O82–Al149": 1.88, "O83–N271": 1.14}, "broken_bonds_angstrom": {"Ga8–O83": 3.36, "In12–O83": 3.07, "In30–O218": 3.42, "In31–O117": 3.82, "In40–O130": 2.52, "Zn41–O81": 2.66, "O82–Al171": 2.88, "O82–Al176": 3.16, "O83–Al168": 3.58}}, {"eV_higher": 1.04, "net_spin_moment_mu_B": 1, "new_bonds_angstrom": {"Ga7–O117": 2.04, "Ga8–O130": 1.9, "Ga8–O218": 1.85, "Ga8–N271": 2.27, "In23–O238": 2.26, "In30–O127": 2.19, "Zn53–O242": 2.05, "Zn59–O138": 2.23, "O82–Al149": 1.89, "O83–N271": 1.16}, "broken_bonds_angstrom": {"Ga8–O83": 3.15, "In12–O83": 2.54, "In30–O218": 3.38, "In31–O117": 3.85, "In40–O130": 2.57, "Zn41–O81": 2.64, "O82–Al171": 2.84, "O82–Al176": 3.16, "O83–Al168": 3.4}}]}}, {"charge": "+3", "formation_energy_eV": {"HSE06": -0.16, "r²SCAN": 2.34}, "in_HSE06": {"net_spin_moment_mu_B": 2, "atoms": [{"atom": "N271", "bonds_angstrom": {"O204": 1.214, "Ga18": 2.034, "Ga8": 2.131}, "bond_angles_degrees": [114.5, 115.0, 117.1], "iao_charge": -0.16}, {"atom": "O204", "bonds_angstrom": {"N271": 1.214}, "iao_charge": -0.13, "iao_charge_in_the_clean_stack": -0.86}, {"atom": "Ga8", "bonds_angstrom": {"O130": 1.896, "O83": 1.9, "O117": 1.907, "O218": 1.937, "N271": 2.131}, "iao_charge": 1.05}, {"atom": "In17", "bonds_angstrom": {"O131": 2.051, "O95": 2.096, "O243": 2.129, "O75": 2.191, "O64": 2.26}, "iao_charge": 1.15, "iao_charge_in_the_clean_stack": 1.14}, {"atom": "O238", "bonds_angstrom": {"Zn58": 1.944, "In19": 2.08, "In23": 2.222}, "bond_angles_degrees": [94.2, 113.6, 141.9], "iao_charge": -0.97, "iao_charge_in_the_clean_stack": -0.98}, {"atom": "In30", "bonds_angstrom": {"O242": 2.113, "O78": 2.138, "O140": 2.154, "O127": 2.188, "O206": 2.194}, "iao_charge": 1.15, "iao_charge_in_the_clean_stack": 1.2}, {"atom": "O218", "bonds_angstrom": {"Ga8": 1.937, "Zn53": 1.967, "In39": 2.122, "In31": 2.436}, "bond_angles_degrees": [88.8, 90.0, 105.0, 105.5, 125.0, 135.0], "iao_charge": -0.93, "iao_charge_in_the_clean_stack": -0.99}, {"atom": "In31", "bonds_angstrom": {"O70": 2.089, "O112": 2.097, "O130": 2.122, "O206": 2.141, "O218": 2.436}, "iao_charge": 1.27, "iao_charge_in_the_clean_stack": 1.25}], "new_bonds_angstrom": {"Ga7–O117": 2.02, "Ga8–O130": 1.9, "Ga8–O218": 1.94, "Ga8–N271": 2.13, "Ga18–O129": 2.06, "Ga18–N271": 2.03, "In23–O238": 2.22, "In30–O127": 2.19, "In31–O218": 2.44, "In39–O117": 2.44, "Zn53–O242": 2.05, "O82–Al149": 1.76, "O115–Al182": 1.99, "O134–Al171": 1.99, "Al172–O221": 1.88, "O204–N271": 1.21}, "broken_bonds_angstrom": {"Ga8–O204": 2.86, "In17–O238": 2.57, "In30–O218": 3.52, "In31–O117": 3.37, "In40–O130": 3.58, "Zn41–O81": 2.67, "Zn47–O240": 2.71, "O82–Al171": 2.72, "O82–Al176": 3.19, "Al149–O204": 4.28, "Al168–O250": 2.45, "Al172–O204": 3.58}, "largest_move_of_a_host_atom_angstrom": {"within 5 Å": 2.7, "beyond": 0.93}, "hirshfeld_spins": {"O204": 0.82, "N271": 0.82}, "hyperfine_couplings_MHz": [{"atom": "Ga18", "isotope": "Ga-69", "isotropic": 170.4, "principal_values": [155.9, 158.0, 197.3]}, {"atom": "Ga8", "isotope": "Ga-69", "isotropic": 141.8, "principal_values": [130.8, 131.9, 162.9]}, {"atom": "O204", "isotope": "O-17", "isotropic": -35.7, "principal_values": [-86.6, -63.5, 43.1]}, {"atom": "N271", "isotope": "N-14", "isotropic": 15.3, "principal_values": [-9.4, 18.0, 37.3]}], "localised_orbitals": [{"eV": -0.26, "spin": "up", "filling": 1.0, "share_on_the_near_atoms": 0.93, "largest_shares": {"N271": 0.35, "O129": 0.06, "O246": 0.06}}, {"eV": 0.39, "spin": "up", "filling": 1.0, "share_on_the_near_atoms": 0.97, "largest_shares": {"N271": 0.51, "O204": 0.35}}, {"eV": 2.91, "spin": "down", "filling": 0.0, "share_on_the_near_atoms": 0.89, "largest_shares": {"O204": 0.35, "N271": 0.24, "Ga8": 0.07, "Ga18": 0.07}}, {"eV": 4.42, "spin": "down", "filling": 0.0, "share_on_the_near_atoms": 0.47, "largest_shares": {"N271": 0.2, "O204": 0.14}}], "included_correction_for_periodic_images_eV": 0.81, "near_atoms_angstrom": {"N271": [0.35, 0.14, 0.52], "O204": [1.01, 0.16, 1.53], "Ga8": [-1.72, 0.82], "Ga18": [0.82, 1.57, -0.85], "O218": [-2.1, 0.0, -1.06], "O129": [1.0, 0.02, -2.19], "Zn53": [-0.9, -0.48, -2.54], "O83": [-0.98, -1.45, 2.12], "O246": [0.71, 2.81, 0.6], "O130": [-2.28, 1.49, 1.21], "O78": [-0.59, 2.53, -1.73], "O74": [1.61, -2.77, -0.25], "In12": [0.27, -3.02, 1.29], "O193": [3.48, -0.13, 0.46], "O81": [-2.36, -2.63], "O85": [2.54, 2.0, -1.48], "O117": [-3.43, -1.1, 0.97], "In31": [-3.46, 1.94, -0.5], "In39": [-3.89, -1.43], "O242": [-1.99, 0.31, -4.07], "In30": [-1.52, 2.33, -3.64], "O140": [0.26, 1.6, -4.6], "O206": [-3.38, 2.64, -2.52], "O70": [-4.99, 0.7, -1.2], "O112": [-4.67, 3.29], "O95": [2.67, 0.99, -5.57], "O127": [-1.83, 3.34, -5.56], "In23": [1.36, 2.42, -6.24], "O75": [-4.56, 1.45, -5.32], "O64": [4.43, -0.89, -6.09], "In17": [4.55, 1.34, -6.43], "O238": [2.69, 2.17, -8.01], "O243": [4.91, 3.44, -6.46], "O131": [5.2, 0.56, -8.21], "Zn58": [2.15, 3.85, -8.83], "In19": [3.36, 0.75, -9.37]}}, "change of HSE06's formation energy in a cell of twice the area, eV": 0.25, "higher_forms_without_the_electronic_search": {"HSE06": [{"eV_higher": 0.02, "net_spin_moment_mu_B": 0, "new_bonds_angstrom": {"Ga7–O117": 2.02, "Ga8–O130": 1.91, "Ga8–O218": 1.96, "Ga8–N271": 2.08, "Ga18–O129": 2.11, "Ga18–N271": 2.0, "In23–O238": 2.23, "In30–O127": 2.19, "In31–O218": 2.41, "In39–O117": 2.47, "Zn53–O242": 2.05, "O82–Al149": 1.77, "O115–Al182": 1.99, "O134–Al171": 1.99, "Al172–O221": 1.88, "O204–N271": 1.19}, "broken_bonds_angstrom": {"Ga8–O204": 2.82, "In17–O238": 2.55, "In30–O218": 3.5, "In31–O117": 3.37, "In40–O130": 3.6, "Zn41–O81": 2.64, "Zn47–O240": 2.79, "O82–Al171": 2.72, "O82–Al176": 3.2, "Al149–O204": 4.23, "Al168–O250": 2.44, "Al172–O204": 3.57}}], "r²SCAN": [{"eV_higher": 0.09, "net_spin_moment_mu_B": 0, "new_bonds_angstrom": {"Ga7–O117": 2.03, "Ga8–O130": 1.91, "Ga8–O218": 1.97, "Ga8–N271": 2.08, "Ga18–N271": 1.99, "In23–O238": 2.25, "In30–O127": 2.21, "In31–O218": 2.37, "In38–O138": 2.44, "In39–O117": 2.44, "Zn53–O242": 2.03, "O82–Al149": 1.77, "O115–Al182": 2.0, "O134–Al171": 1.98, "Al156–O210": 2.17, "Al172–O221": 1.89, "O204–N271": 1.2}, "broken_bonds_angstrom": {"Ga8–O204": 2.84, "In30–O218": 3.5, "In31–O117": 3.37, "In40–O130": 3.62, "Zn41–O81": 2.66, "O82–Al171": 2.71, "O82–Al176": 3.17, "Al149–O204": 4.25, "Al168–O250": 2.44, "Al172–O204": 3.56}}, {"eV_higher": 0.41, "net_spin_moment_mu_B": 2, "new_bonds_angstrom": {"Ga7–O117": 2.05, "Ga8–O130": 1.94, "Ga8–O218": 1.9, "Ga8–N271": 2.06, "Ga18–N271": 2.28, "In30–O127": 2.23, "Zn53–O242": 2.08, "Zn59–O138": 2.22, "O82–Al149": 1.9, "O83–N271": 1.24}, "broken_bonds_angstrom": {"Ga8–O83": 2.85, "In30–O218": 3.2, "In31–O117": 3.72, "Zn41–O81": 2.61, "O82–Al171": 2.86, "O82–Al176": 3.18, "O83–Al168": 3.3}}, {"eV_higher": 0.45, "net_spin_moment_mu_B": 2, "new_bonds_angstrom": {"Ga7–O117": 2.06, "Ga8–O130": 2.0, "Ga8–O218": 1.88, "Ga8–N271": 2.11, "In12–N271": 2.29, "In23–O238": 2.26, "In30–O127": 2.2, "In39–O117": 2.44, "Zn53–O242": 2.07, "Zn59–O138": 2.24, "O82–Al149": 1.9, "O83–N271": 1.23}, "broken_bonds_angstrom": {"Ga8–O83": 2.9, "In12–O83": 2.79, "In30–O218": 3.31, "In31–O117": 3.68, "Zn41–O81": 2.65, "O82–Al171": 2.9, "O82–Al176": 3.16, "O83–Al168": 3.38}}, {"eV_higher": 0.71, "net_spin_moment_mu_B": 0, "new_bonds_angstrom": {"Ga7–O117": 2.03, "Ga8–O130": 1.93, "Ga8–O218": 1.92, "Ga8–N271": 2.01, "Ga18–N271": 2.04, "In30–O127": 2.24, "Zn53–O242": 2.08, "Zn59–O138": 2.22, "O82–Al149": 1.91, "O83–N271": 1.22}, "broken_bonds_angstrom": {"Ga8–O83": 2.88, "In30–O218": 3.21, "In31–O117": 3.74, "Zn41–O81": 2.53, "O82–Al171": 2.83, "O82–Al176": 3.14, "O83–Al168": 3.7}}, {"eV_higher": 0.81, "net_spin_moment_mu_B": 0, "new_bonds_angstrom": {"Ga7–O117": 2.02, "Ga8–O130": 1.87, "Ga8–O218": 1.84, "Ga8–N271": 1.93, "In30–O127": 2.21, "Zn53–O242": 2.06, "O82–Al149": 1.88, "O83–N271": 1.51, "O115–Al182": 2.14, "O134–Al171": 2.06, "Al172–O221": 2.01, "O204–N271": 1.45}, "broken_bonds_angstrom": {"Ga8–O83": 2.61, "Ga8–O204": 2.43, "In30–O218": 3.29, "In31–O117": 3.66, "In40–O130": 3.11, "Zn41–O81": 2.68, "O82–Al171": 2.5, "O82–Al176": 2.97}}, {"eV_higher": 0.95, "net_spin_moment_mu_B": 2, "new_bonds_angstrom": {"Ga8–N271": 1.99, "In39–O117": 2.31, "Zn53–O242": 1.98, "Zn57–O100": 2.24, "O218–N271": 1.25}, "broken_bonds_angstrom": {"In30–O218": 3.27, "In31–O117": 3.07, "Zn41–O81": 2.62, "O82–Al176": 2.47, "O97–Al187": 2.38, "Al165–O222": 2.65}}, {"eV_higher": 1.78, "net_spin_moment_mu_B": 0, "new_bonds_angstrom": {"Ga1–O265": 1.92, "In6–O132": 2.33, "Ga8–N271": 2.0, "Ga16–O198": 2.08, "Ga18–N271": 1.99, "In26–O214": 2.33, "In39–O117": 2.24, "Zn52–O126": 2.02, "Zn53–O242": 2.0, "Zn59–O138": 2.12, "O129–N271": 1.22}, "broken_bonds_angstrom": {"Ga1–O81": 2.38, "In6–O224": 3.03, "In10–O129": 2.74, "In13–O129": 3.93, "Ga18–O129": 2.79, "In26–O198": 3.42, "In31–O117": 2.9, "Zn41–O132": 2.65, "Zn52–O265": 3.07, "Zn53–O129": 3.13, "O82–Al176": 2.48, "O97–Al187": 2.53, "Al165–O222": 2.73}}]}}, {"charge": "+2", "formation_energy_eV": {"HSE06": 1.21, "HISS": 0.47, "r²SCAN": 3.03}, "in_HSE06": {"net_spin_moment_mu_B": 1, "atoms": [{"atom": "N271", "bonds_angstrom": {"O218": 1.329, "Ga8": 1.905, "Ga18": 2.0}, "bond_angles_degrees": [114.2, 114.9, 126.9], "iao_charge": -0.23}, {"atom": "In30", "bonds_angstrom": {"O78": 2.057, "O242": 2.112, "O127": 2.185, "O140": 2.195, "O206": 2.239}, "iao_charge": 1.16, "iao_charge_in_the_clean_stack": 1.2}, {"atom": "O218", "bonds_angstrom": {"N271": 1.329, "Zn53": 2.035, "In39": 2.221}, "bond_angles_degrees": [110.2, 116.2, 126.1], "iao_charge": -0.5, "iao_charge_in_the_clean_stack": -0.99}, {"atom": "In31", "bonds_angstrom": {"O130": 1.956, "O112": 2.007, "O70": 2.051, "O206": 2.135}, "bond_angles_degrees": [87.9, 99.8, 103.5, 109.0, 126.8, 131.5], "iao_charge": 1.22, "iao_charge_in_the_clean_stack": 1.25}, {"atom": "O117", "bonds_angstrom": {"Ga8": 1.846, "In25": 2.201, "In39": 2.21}, "bond_angles_degrees": [99.8, 115.8, 144.1], "iao_charge": -0.82, "iao_charge_in_the_clean_stack": -0.82}], "new_bonds_angstrom": {"Ga8–N271": 1.9, "Ga18–N271": 2.0, "In23–O238": 2.27, "In30–O127": 2.19, "In39–O117": 2.21, "Zn53–O242": 1.99, "Zn59–O138": 2.24, "O218–N271": 1.33}, "broken_bonds_angstrom": {"In30–O218": 3.27, "In31–O117": 3.33}, "largest_move_of_a_host_atom_angstrom": {"within 5 Å": 1.61, "beyond": 0.45}, "hirshfeld_spins": {"N271": 0.63, "O218": 0.25}, "hyperfine_couplings_MHz": [{"atom": "O218", "isotope": "O-17", "isotropic": -28.5, "principal_values": [-116.2, 13.3, 17.3]}, {"atom": "N271", "isotope": "N-14", "isotropic": 37.7, "principal_values": [-1.5, 1.0, 113.7]}, {"atom": "Ga8", "isotope": "Ga-69", "isotropic": -98.6, "principal_values": [-105.7, -100.6, -89.4]}, {"atom": "Ga18", "isotope": "Ga-69", "isotropic": -93.6, "principal_values": [-99.9, -94.7, -86.3]}], "localised_orbitals": [{"eV": -0.33, "spin": "up", "filling": 1.0, "share_on_the_near_atoms": 0.9, "largest_shares": {"N271": 0.38, "O218": 0.24, "O246": 0.16}}, {"spin": "down", "filling": 1.0, "share_on_the_near_atoms": 0.81, "largest_shares": {"N271": 0.24, "O218": 0.15, "O246": 0.13, "O129": 0.06}}, {"eV": 3.43, "spin": "down", "filling": 0.0, "share_on_the_near_atoms": 0.81, "largest_shares": {"N271": 0.48}}], "included_correction_for_periodic_images_eV": 0.3, "near_atoms_angstrom": {"N271": [-0.82, 0.21, -0.46], "Ga18": [0.66, 1.45, -1.0], "Ga8": [-1.47, -0.1, 1.3], "O218": [-1.69, -0.06, -1.43], "O129": [1.06, -0.17, -2.37], "O246": [0.66, 2.56, 0.5], "O83": [-0.6, -1.41, 2.23], "O204": [-1.31, 1.36, 2.4], "Zn53": [-0.7, -0.64, -3.11], "O74": [1.65, -2.86, -0.23], "O193": [3.3, -0.2, 0.44], "In12": [0.39, -3.04, 1.42], "O78": [-0.37, 2.63, -2.09], "O117": [-3.25, 0.94], "O130": [-2.26, 2.62, 0.16], "O85": [2.43, 1.93, -1.58], "O81": [-0.27, -2.57, -2.69], "In39": [-3.74, -0.87, -1.17], "In30": [-1.55, 2.26, -3.73], "O242": [-2.06, -4.24], "In31": [-4.03, 2.41, -0.65], "O140": [0.22, 1.41, -4.71], "In25": [-4.07, -0.34, 2.98], "O206": [-3.51, 2.65, -2.71], "O70": [-5.09, 0.73, -1.19], "O112": [-5.36, 3.49, 0.38], "O127": [-1.85, 3.27, -5.64]}}, "change of HSE06's formation energy in a cell of twice the area, eV": -0.03, "higher_forms_without_the_electronic_search": {"HSE06": [{"eV_higher": 0.46, "net_spin_moment_mu_B": 1, "new_bonds_angstrom": {"Ga7–O117": 1.98, "Ga8–O130": 1.9, "Ga8–O218": 2.04, "Ga8–N271": 1.93, "In12–O204": 2.15, "In14–O225": 2.41, "Ga18–N271": 1.96, "In23–O238": 2.26, "In25–O83": 2.31, "In30–O127": 2.24, "In31–O218": 2.34, "In39–O117": 2.26, "Zn44–O104": 2.19, "Zn53–O242": 2.11, "O82–Al149": 1.76, "O115–Al182": 2.01, "O134–Al171": 2.0, "Al172–O221": 1.91, "O204–N271": 1.3}, "broken_bonds_angstrom": {"Ga8–O204": 2.77, "In12–O83": 3.01, "In17–O238": 2.53, "In30–O218": 3.3, "In31–O117": 3.36, "In40–O130": 3.42, "Zn41–O81": 2.61, "Zn44–O264": 2.6, "O82–Al171": 2.82, "O82–Al176": 3.28, "Al149–O204": 5.01, "Al168–O250": 2.62, "Al172–O204": 4.32}}], "r²SCAN": [{"net_spin_moment_mu_B": 1, "new_bonds_angstrom": {"Ga7–O117": 2.0, "Ga8–O130": 1.91, "Ga8–O218": 2.03, "Ga8–N271": 1.93, "In12–O204": 2.17, "Ga18–N271": 1.97, "In23–O238": 2.26, "In25–O83": 2.34, "In30–O127": 2.26, "In31–O218": 2.31, "In39–O117": 2.27, "Zn53–O242": 2.08, "O82–Al149": 1.77, "O115–Al182": 2.0, "O134–Al171": 2.01, "Al172–O221": 1.91, "O204–N271": 1.32}, "broken_bonds_angstrom": {"Ga8–O204": 2.78, "In12–O83": 2.94, "In30–O218": 3.35, "In31–O117": 3.35, "In40–O130": 3.47, "Zn41–O81": 2.62, "O82–Al171": 2.79, "O82–Al176": 3.25, "Al149–O204": 4.96, "Al168–O250": 2.62, "Al172–O204": 4.21}}, {"eV_higher": 0.34, "net_spin_moment_mu_B": 1, "new_bonds_angstrom": {"Ga7–O117": 1.98, "Ga8–O130": 1.89, "Ga8–O218": 2.23, "Ga8–N271": 1.95, "Ga18–N271": 1.98, "Zn53–N271": 2.29, "Zn59–O138": 2.22, "O82–Al149": 1.97, "O83–N271": 1.32, "O115–Al182": 2.16, "O134–Al171": 2.08}, "broken_bonds_angstrom": {"Ga8–O83": 2.76, "In31–O117": 3.75, "In40–O130": 2.67, "O82–Al171": 2.37, "O82–Al176": 2.87, "O83–Al168": 3.43}}, {"eV_higher": 0.44, "net_spin_moment_mu_B": 1, "new_bonds_angstrom": {"Ga7–O117": 2.03, "Ga8–O130": 1.96, "Ga8–O218": 1.95, "Ga8–N271": 1.92, "Ga18–N271": 1.98, "In25–O204": 2.47, "In30–O127": 2.31, "In39–O117": 2.44, "Zn53–O242": 2.15, "Zn59–O138": 2.21, "O82–Al149": 1.89, "O83–N271": 1.33}, "broken_bonds_angstrom": {"Ga8–O83": 2.81, "In30–O218": 3.05, "In31–O117": 3.64, "O82–Al171": 2.89, "O82–Al176": 3.21, "O83–Al168": 3.38}}, {"eV_higher": 0.71, "net_spin_moment_mu_B": 1, "new_bonds_angstrom": {"In6–O132": 2.34, "Ga8–O130": 2.23, "Ga8–O218": 1.82, "Ga8–N271": 1.95, "Ga11–O264": 2.15, "In12–N271": 2.12, "Ga18–O218": 1.82, "In23–O238": 2.23, "In30–O127": 2.24, "In39–O117": 2.07, "Zn44–O104": 2.17, "Zn53–O242": 2.0, "O82–Al149": 2.19, "O83–N271": 1.33}, "broken_bonds_angstrom": {"In6–O224": 2.72, "Ga8–O83": 2.69, "In12–O83": 2.76, "In17–O238": 2.61, "Ga18–O129": 2.84, "In25–O117": 3.19, "In30–O218": 3.59, "In39–O218": 3.96, "Zn44–O264": 2.59, "O82–Al176": 2.85}}, {"eV_higher": 0.79, "net_spin_moment_mu_B": 1, "new_bonds_angstrom": {"Ga1–O265": 2.29, "Ga8–N271": 1.95, "Ga11–O264": 2.27, "Ga18–O218": 1.97, "Ga18–N271": 1.88, "In30–O127": 2.19, "In39–O117": 2.11, "Zn44–O104": 2.1, "Zn53–O242": 2.01, "Zn59–O138": 2.25, "Al170–O222": 2.21, "O246–N271": 1.33}, "broken_bonds_angstrom": {"Ga18–O246": 2.65, "In30–O218": 3.22, "In31–O117": 3.41, "In39–O261": 3.1, "In40–O246": 2.58, "Zn43–O70": 2.34, "Zn44–O264": 2.54, "O97–Al187": 2.45, "Al165–O222": 2.73}}, {"eV_higher": 1.14, "net_spin_moment_mu_B": 1, "new_bonds_angstrom": {"Ga8–N271": 1.94, "Ga18–N271": 1.9, "In39–O242": 2.32, "Zn43–O104": 2.12, "Zn53–O102": 1.98, "O129–N271": 1.33, "Al170–O222": 2.17}, "broken_bonds_angstrom": {"In10–O129": 2.69, "In13–O129": 3.95, "Ga18–O129": 2.8, "In39–O102": 2.84, "Zn43–O85": 2.77, "O97–Al187": 2.49, "Al165–O222": 2.76}}]}}, {"charge": "+1", "formation_energy_eV": {"HSE06": 3.21, "HISS": 3.05, "r²SCAN": 4.27}, "in_HSE06": {"net_spin_moment_mu_B": 0, "atoms": [{"atom": "N271", "bonds_angstrom": {"O83": 1.446, "Ga8": 1.874, "Ga18": 1.959, "Zn53": 1.985}, "bond_angles_degrees": [98.9, 99.7, 104.3, 105.7, 119.3, 126.6], "iao_charge": -0.65}, {"atom": "Ga8", "bonds_angstrom": {"O117": 1.842, "O204": 1.859, "N271": 1.874, "O130": 1.906}, "bond_angles_degrees": [79.8, 104.1, 107.8, 111.9, 116.8, 126.3], "iao_charge": 1.04}, {"atom": "O83", "bonds_angstrom": {"N271": 1.446, "In12": 2.055}, "bond_angles_degrees": [115.6], "iao_charge": -0.55, "iao_charge_in_the_clean_stack": -0.83}, {"atom": "In31", "bonds_angstrom": {"O130": 2.008, "O112": 2.035, "O70": 2.049, "O206": 2.127}, "bond_angles_degrees": [84.3, 96.0, 108.4, 119.1, 122.2, 127.8], "iao_charge": 1.24, "iao_charge_in_the_clean_stack": 1.25}, {"atom": "O117", "bonds_angstrom": {"Ga8": 1.842, "Ga7": 1.992, "In25": 2.167}, "bond_angles_degrees": [103.7, 107.1, 137.8], "iao_charge": -0.79, "iao_charge_in_the_clean_stack": -0.82}, {"atom": "In40", "bonds_angstrom": {"O78": 2.115, "O105": 2.128, "O246": 2.152, "O103": 2.17, "O90": 2.175}, "iao_charge": 1.27, "iao_charge_in_the_clean_stack": 1.28}, {"atom": "O130", "bonds_angstrom": {"Ga8": 1.906, "Al149": 1.91, "In31": 2.008}, "bond_angles_degrees": [96.5, 115.9, 130.0], "iao_charge": -0.82, "iao_charge_in_the_clean_stack": -0.88}, {"atom": "O82", "bonds_angstrom": {"Al153": 1.872, "Al172": 1.884, "Al149": 2.03, "Al171": 2.28}, "bond_angles_degrees": [88.3, 89.5, 91.2, 97.8, 113.8, 155.6], "iao_charge": -0.87, "iao_charge_in_the_clean_stack": -0.87}], "new_bonds_angstrom": {"Ga7–O117": 1.99, "Ga8–O130": 1.91, "Ga8–N271": 1.87, "Ga18–N271": 1.96, "Zn53–N271": 1.98, "Zn59–O138": 2.21, "O82–Al149": 2.03, "O83–N271": 1.45, "O115–Al182": 2.13, "O134–Al171": 2.05}, "broken_bonds_angstrom": {"Ga8–O83": 2.55, "In31–O117": 3.69, "In40–O130": 2.74, "O82–Al176": 2.78, "O83–Al168": 3.24}, "largest_move_of_a_host_atom_angstrom": {"within 5 Å": 1.68}, "localised_orbitals": [{"eV": 0.58, "spin": "both", "filling": 1.0, "share_on_the_near_atoms": 0.93, "largest_shares": {"O83": 0.41, "N271": 0.26}}, {"eV": 0.8, "spin": "both", "filling": 1.0, "share_on_the_near_atoms": 0.94, "largest_shares": {"O83": 0.35, "N271": 0.31, "Zn53": 0.07, "O129": 0.06}}], "included_correction_for_periodic_images_eV": 0.09, "near_atoms_angstrom": {"N271": [0.02, -0.21, 0.19], "O83": [0.56, -0.86, 1.37], "Ga18": [1.39, -0.51], "Ga8": [-1.62, 0.38, 0.88], "Zn53": [-0.44, -1.52], "O129": [1.26, -0.45, -2.32], "O218": [-2.07, -0.06, -1.73], "O78": [-0.39, 2.32, -1.59], "O246": [0.8, 2.74, 0.75], "O204": [-1.29, 1.17, 2.53], "O130": [-2.41, 2.09, 0.59], "In12": [-2.91, 1.33], "O117": [-2.88, 1.23], "O85": [2.48, 1.84, -1.48], "O74": [1.87, -2.99, -0.33], "O193": [3.52, 0.45], "O81": [-2.84, -2.41], "In40": [-0.62, 3.97], "Al149": [-2.08, 2.77, 2.35], "Ga7": [-3.02, -2.9, 1.17], "Al172": [-0.8, 1.16, 4.24], "In31": [-4.09, 2.11, -0.5], "O105": [-1.48, 4.3, 1.63], "In25": [-3.81, -0.4, 3.12], "O206": [-3.57, 2.56, -2.52], "O103": [1.14, 4.87, -1.18], "O70": [-5.07, 0.51, -1.33], "O82": [-1.38, 2.95, 4.24], "Al153": [0.3, 3.77, 4.35], "O90": [-1.54, -5.49, -1.52], "O112": [-5.05, 3.51, 0.61], "Al171": [-3.39, 2.23, 5.04]}}, "change of HSE06's formation energy in a cell of twice the area, eV": 0.1, "higher_forms_without_the_electronic_search": {"HSE06": [{"eV_higher": 0.15, "net_spin_moment_mu_B": 0, "new_bonds_angstrom": {"Ga7–O117": 1.97, "Ga8–O130": 1.92, "Ga8–N271": 1.89, "Ga18–O83": 1.85, "Zn53–N271": 1.99, "Zn59–O138": 2.21, "O82–Al149": 2.01, "O83–N271": 1.45, "O115–Al182": 2.12, "O134–Al171": 2.03}, "broken_bonds_angstrom": {"Ga8–O83": 2.65, "In12–O83": 2.97, "In31–O117": 3.65, "In40–O130": 2.91, "O82–Al171": 2.34, "O82–Al176": 2.79, "O83–Al168": 4.42}}], "r²SCAN": [{"eV_higher": 0.16, "net_spin_moment_mu_B": 0, "new_bonds_angstrom": {"Ga7–O117": 1.98, "Ga8–O130": 1.92, "Ga8–N271": 1.89, "Ga18–O83": 1.85, "Zn53–N271": 1.99, "Zn59–O138": 2.22, "O82–Al149": 2.0, "O83–N271": 1.47, "O115–Al182": 2.12, "O134–Al171": 2.03}, "broken_bonds_angstrom": {"Ga8–O83": 2.68, "In12–O83": 2.95, "In31–O117": 3.61, "In40–O130": 2.82, "O82–Al171": 2.36, "O82–Al176": 2.8, "O83–Al168": 4.37}}, {"eV_higher": 0.2, "net_spin_moment_mu_B": 0, "new_bonds_angstrom": {"Ga8–O130": 1.98, "Ga8–N271": 1.85, "Ga18–N271": 1.99, "Zn53–N271": 1.98, "O83–N271": 1.48}, "broken_bonds_angstrom": {"Ga8–O83": 2.51, "O83–Al168": 3.06}}, {"eV_higher": 0.51, "net_spin_moment_mu_B": 0, "new_bonds_angstrom": {"Ga7–O117": 1.98, "Ga8–O130": 1.92, "Ga8–N271": 1.86, "Ga18–N271": 1.91, "In25–O204": 2.48, "Zn53–O83": 1.95, "Zn59–O138": 2.13, "O82–Al149": 1.95, "O83–N271": 1.5, "O115–Al182": 2.15, "O134–Al171": 2.03, "Al156–O210": 2.17, "Al188–O229": 2.17}, "broken_bonds_angstrom": {"Ga8–O83": 2.46, "In31–O117": 3.61, "In40–O130": 2.6, "O82–Al171": 2.45, "O82–Al176": 2.86, "O83–Al168": 4.2}}, {"eV_higher": 0.72, "net_spin_moment_mu_B": 0, "new_bonds_angstrom": {"In6–O132": 2.49, "Ga7–O117": 1.98, "Ga8–N271": 1.92, "Ga18–N271": 1.98, "In30–O127": 2.47, "Zn43–O129": 2.15, "Zn53–O83": 2.04, "Zn53–N271": 1.93, "Zn59–O138": 2.13, "O82–Al149": 2.1, "O115–Al182": 2.24, "O134–Al171": 2.07, "O218–N271": 1.46}, "broken_bonds_angstrom": {"Ga18–O129": 2.91, "In31–O117": 3.72, "Zn41–O132": 2.53, "Zn43–O70": 2.51, "Zn53–O218": 2.95, "O82–Al176": 2.72, "O83–Al168": 3.56}}, {"eV_higher": 0.78, "net_spin_moment_mu_B": 0, "new_bonds_angstrom": {"Ga8–O130": 2.09, "Ga8–N271": 1.89, "In12–N271": 2.19, "Zn53–N271": 2.09, "O83–N271": 1.62}}, {"eV_higher": 1.06, "net_spin_moment_mu_B": 0, "new_bonds_angstrom": {"Ga8–N271": 2.15, "Ga18–N271": 1.92, "Zn53–N271": 2.14, "O129–N271": 1.67}}]}}, {"charge": "0", "formation_energy_eV": {"HSE06": 4.59, "HISS": 4.62, "r²SCAN": 4.51}, "in_HSE06": {"net_spin_moment_mu_B": 1, "atoms": [{"atom": "N271", "bonds_angstrom": {"Ga8": 1.86, "Ga18": 1.896, "Zn53": 1.939}, "bond_angles_degrees": [105.8, 119.0, 123.0], "iao_charge": -0.77}], "new_bonds_angstrom": {"Ga8–N271": 1.86, "Ga18–N271": 1.9, "Zn53–N271": 1.94}, "largest_move_of_a_host_atom_angstrom": {"within 5 Å": 0.17, "beyond": 0.09}, "hirshfeld_spins": {"N271": 0.78}, "hyperfine_couplings_MHz": [{"atom": "Ga18", "isotope": "Ga-69", "isotropic": -145.8, "principal_values": [-151.8, -148.2, -137.5]}, {"atom": "Ga8", "isotope": "Ga-69", "isotropic": -136.0, "principal_values": [-141.0, -137.8, -129.2]}, {"atom": "N271", "isotope": "N-14", "isotropic": 33.0, "principal_values": [-7.2, -6.6, 112.8]}, {"atom": "Zn53", "isotope": "Zn-67", "isotropic": -26.0, "principal_values": [-31.9, -26.9, -19.3]}], "localised_orbitals": [{"eV": 3.08, "spin": "down", "filling": 0.0, "share_on_the_near_atoms": 0.4, "largest_shares": {"N271": 0.26}}, {"eV": 3.19, "spin": "down", "filling": 0.0, "share_on_the_near_atoms": 0.6, "largest_shares": {"N271": 0.41}}], "included_correction_for_periodic_images_eV": 0.0, "near_atoms_angstrom": {"N271": [0.0, 0.0, 0.0], "Ga8": [-1.23, 0.05, 1.4], "Ga18": [0.92, 1.53, -0.62], "Zn53": [-1.04, -1.58], "O129": [1.29, -0.46, -2.38], "O83": [-0.65, -1.43, 2.33], "O218": [-2.08, -0.16, -1.92], "O78": [-0.27, 2.42, -1.81], "O246": [0.86, 2.86, 0.64], "O204": [-1.12, 1.49, 2.55], "O117": [-3.05, 0.01], "O193": [3.28, -0.19, 0.47], "In12": [0.41, -2.98, 1.44], "O74": [1.67, -2.88, -0.21], "O130": [-2.22, 2.58, 0.24], "O85": [2.53, 1.86, -1.53], "O81": [-0.19, -2.83, -2.41]}}, "change of HSE06's formation energy in a cell of twice the area, eV": 0.0}, {"charge": "−1", "formation_energy_eV": {"HSE06": 6.73, "HISS": 7.56, "r²SCAN": 5.75}, "in_HSE06": {"net_spin_moment_mu_B": 0, "atoms": [{"atom": "N271", "bonds_angstrom": {"Ga8": 1.842, "Ga18": 1.923, "Zn53": 1.939, "In12": 2.458}, "bond_angles_degrees": [90.7, 93.8, 96.1, 110.2, 110.4, 151.8], "iao_charge": -1.07}], "new_bonds_angstrom": {"Ga8–N271": 1.84, "In12–N271": 2.46, "Ga18–N271": 1.92, "Zn53–N271": 1.94}, "largest_move_of_a_host_atom_angstrom": {"within 5 Å": 0.38, "beyond": 0.17}, "localised_orbitals": [{"spin": "both", "filling": 1.0, "share_on_the_near_atoms": 0.78, "largest_shares": {"N271": 0.34, "O74": 0.07, "O246": 0.06, "Ga8": 0.06}}, {"eV": 0.98, "spin": "both", "filling": 1.0, "share_on_the_near_atoms": 0.92, "largest_shares": {"N271": 0.49, "Zn53": 0.1, "O218": 0.08}}], "included_correction_for_periodic_images_eV": 0.06, "near_atoms_angstrom": {"N271": [0.17, -0.4, 0.25], "Ga18": [0.93, 1.18, -0.54], "Ga8": [-1.23, 0.04, 1.36], "Zn53": [-0.5, -1.43], "O129": [1.21, -0.44, -2.33], "O78": [-0.23, -1.77], "O246": [0.86, 2.64, 0.62], "O218": [-2.13, -0.26, -1.98], "In12": [0.39, -2.59, 1.35], "O83": [-0.98, -1.4, 2.51], "O204": [-1.15, 1.53, 2.49], "O117": [-3.07, 0.04, 1.05], "O74": [1.75, -2.9, -0.26], "O85": [2.53, 1.76, -1.48], "O193": [3.39, -0.22, 0.48], "O130": [-2.26, 2.65, 0.19], "O81": [-0.21, -2.86, -2.38]}}, "change of HSE06's formation energy in a cell of twice the area, eV": 0.01, "higher_forms_without_the_electronic_search": {"r²SCAN": [{"eV_higher": 0.84, "net_spin_moment_mu_B": 0, "new_bonds_angstrom": {"In3–O246": 2.3, "In6–O246": 2.4, "Ga8–N271": 1.85, "In12–N271": 2.38, "Ga18–N271": 1.88, "Zn53–N271": 1.96, "Al169–O268": 2.1}, "broken_bonds_angstrom": {"In6–O224": 3.02, "Ga18–O246": 3.14}}]}}], "agreement_of_the_functionals": {"formation_energies_of_one_sign": "4 of 7"}, "run_times": ["r²SCAN relaxation in our DFT code, 59 runs (270 atoms): 64 to 1,521 s each on 16 vCPUs (AMD EPYC, Intel Xeon).", "search of the defect's forms with the learned potential PET-MAD, 2 runs (270 atoms): 225 to 356 s each on 16 vCPUs (AMD EPYC).", "r²SCAN single point with a search for lower states in our DFT code, 11 runs (270 atoms): 129 to 1,027 s each on 16 vCPUs (AMD EPYC, Intel Xeon, Intel Xeon 6975P-C).", "r²SCAN rough single points on the proposed forms in our DFT code, 3 runs (270 atoms): 70 to 132 s each on 16 vCPUs (AMD EPYC).", "relaxations with a learned potential, and not DFT, 13 runs (270 atoms): 8 to 20 s each on one shared H100.", "HSE06 relaxation in our DFT code, 5 runs (270 to 540 atoms): 25 to 37 s each on one H200.", "HSE06 single point with a search for lower states in our DFT code (270 atoms): 598 s on 32 vCPUs (AMD EPYC).", "HSE06 relaxation in our DFT code, 16 runs (270 to 540 atoms): 18 to 133 s each on one H100.", "HSE06 single point with a search for lower states in our DFT code, 10 runs (270 atoms): 40 to 330 s each on one H100.", "HSE06 single point with a search for lower states in our DFT code, 4 runs (270 atoms): 38 to 111 s each on one H200.", "r²SCAN single point with a search for lower states in our DFT code (270 atoms): 13 s on one H100.", "HISS single point with a search for lower states in our DFT code, 3 runs (270 atoms): 53 to 62 s each on one H100.", "HISS single point with a search for lower states in our DFT code (270 atoms): 909 s on 32 vCPUs (Intel Xeon).", "HISS single point with a search for lower states in our DFT code, 4 runs (270 atoms): 51 to 113 s each on one H200.", "TASK single point with a search for lower states in our DFT code, 2 runs (270 atoms): 13 to 15 s each on one H100.", "TASK single point with a search for lower states in our DFT code, 6 runs (270 atoms): 136 to 683 s each on 16 vCPUs (AMD EPYC).", "r²SCAN relaxation in our DFT code (270 atoms): 17 s on one H100."]}